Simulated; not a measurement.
{"formula": "Cu2ZnGeS4", "space_group": "Pmn2_1", "property": "elastic stiffness", "method": {"name": "r²SCAN, from the stresses under strains of about 1% with the atoms relaxed, at 0 K", "program": "dft", "known_error": "In our tests of r²SCAN on semiconductors and insulators without moments, the bulk modulus was typically 6% from the measured one (167 crystals), and the shear modulus 4%, mostly too high (57)."}, "notes": ["The constants are the independent ones, in Voigt's notation, with x along a and y in the plane of a and b.", "The first three moduli are a polycrystal's, as Hill's means of Reuss's and Voigt's bounds, and they give the sound speeds and the Debye temperature. The hydrostatic bulk modulus is a single crystal's, in the limit of zero pressure. The minimum conductivity is Cahill's estimate of what vibrations alone would carry in the same solid fully disordered, at high temperature, and isn't the crystal's.", "An elastically stable crystal can still have unstable vibrations.", "The remaining notes are on the crystal's structure and ground state.", "A real form can lie above another if it is made at high pressure or temperature. DFT can also misrank two forms, as r²SCAN puts rutile above anatase, and hcp Co above bcc.", "r²SCAN puts Cu's and Ag's filled d levels too high, so such a compound's gap is typically 0.6 to 1.1 eV too narrow, and can close."], "caution": "The crystal's structure or ground state is in some doubt; see the notes after the results.", "structure": {"cell": {"a": 7.414, "b": 6.48, "c": 6.171}, "sites": [["Cu", "4b", 0.2493, 0.1699, 0], ["Zn", "2a", 0, 0.3437, 0.4921], ["Ge", "2a", 0, 0.6671, 0.9923], ["S", "2a", 0, 0.3409, 0.872], ["S", "2a", 0, 0.6781, 0.3569], ["S", "4b", 0.244, 0.8378, 0.8684]], "relaxed_in": "r²SCAN", "starting_structure": "a calculated one from the Materials Project"}, "values": {"bulk_modulus_GPa": 82.2, "shear_modulus_GPa": 37.2, "young_modulus_GPa": 97.0, "poisson_ratio": 0.3, "elastically_stable": true, "elastic_constants_GPa": {"C11": 133, "C12": 61.3, "C13": 45.9, "C22": 132, "C23": 46.9, "C33": 168, "C44": 31.7, "C55": 31.1, "C66": 34.9}, "density_g_per_cm3": 4.41, "hydrostatic_bulk_modulus_GPa": 82.1, "bulk_modulus_bounds_GPa": [82.1, 82.4], "shear_modulus_bounds_GPa": [36.3, 38.1], "universal_anisotropy_index": 0.26, "bulk_over_shear_modulus": 2.21, "young_moduli_along_x_y_z_GPa": [101, 99.3, 146], "linear_compressibilities_along_x_y_z_per_TPa": [4.3, 4.31, 3.57], "longitudinal_sound_speed_km_per_s": 5.47, "transverse_sound_speed_km_per_s": 2.91, "mean_sound_speed_km_per_s": 3.25, "debye_temperature_K": 365, "minimum_lattice_thermal_conductivity_W_per_m_K": 0.9}, "measured": ["Measured on Cu2ZnGeS4 (I-42m): Debye temperature 340 K (polycrystal, from elastic constants, from ultrasonic pulse-echo speeds of sound).", "Measured: density 4.35 g/cm³ (orthorhombic).", "Measured: density 4.37 g/cm³ (orthorhombic).", "Measured: density 4.35 g/cm³ (orthorhombic wurtz-stannite, calculated from X-ray cell)."], "ground_state": {"method": "r²SCAN", "program": "dft", "energy_above_hull_meV_per_atom": 6, "magnetic_order": "none"}, "notes_on_the_results": {"notes": ["The remaining notes are on the crystal's structure and ground state.", "The crystal lies 6 meV per atom above another structure of this formula, one from our own calculations in space group I-4."]}, "run_times": {"this_property": ["r²SCAN relaxation in a fixed cell for the elastic constants, 5 runs (16 atoms, 200 k-points): from 8.5 min to 20 min (both of those: 6 steps) on 4 vCPUs (Intel Xeon), summing to 62 min.", "r²SCAN relaxation in a fixed cell for the elastic constants, 2 runs (16 atoms, 200 k-points): 9 s (3 steps) and 20 s (6 steps) on one H100 GPU.", "Together these used 4.1 vCPU-hours and 29 s of an H100."]}}